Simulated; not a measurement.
{"formula": "Y3Al5O12", "space_group": "Ia-3d", "property": "the electronic and static permittivities, Born charges and optical vibrations at Γ", "method": {"name": "the dielectric response, starting from the crystal as relaxed in revPBE", "program": "our DFT code", "run_in": "revPBE", "as_run": ["Our DFT code calculated the response to a field and the vibrations at Γ by perturbation theory in revPBE, for the relaxed crystal."], "by_quantity": ["birefringence: revPBE, of the electrons alone, at long wavelengths; in size", "refractive index: revPBE, of the electrons alone, at long wavelengths"], "in_general": "Perturbation theory gives the electronic permittivity and, except in most magnets, the Born charges. Where it can't take the ground state's functional, another stands in. Harmonic vibrations give the ions' part. Against measurements, r²SCAN's electronic permittivity was typically 5% off (HSE06's 2%), at worst 31% high or 66% low, and the top frequency 3%. Across 120 crystals, r²SCAN's static permittivity was typically 4% off below 20, and 21% above. Our DFT code gives the electrons' response and force constants. A repeat uses VASP. Our own scripts take slopes where runs give only forces or Berry phases, impose symmetry and sum rules, find the modes, and apply Gonze and Lee's formulas."}, "notes": ["Our DFT code calculated the response to a field and the vibrations at Γ by perturbation theory in revPBE, for the relaxed crystal."], "values": {"electronic_permittivity": 3.62, "static_permittivity": 13.1, "refractive_index": 1.903, "birefringence": 0, "lowest_optical_vibration_at_Γ_in_cm⁻¹": 107, "highest_vibration_at_Γ_without_the_longitudinal_shift_in_cm⁻¹": 818, "highest_vibration_at_Γ_with_the_longitudinal_shift_in_cm⁻¹": 818}, "structure": {"cell": {"a": 12.184}, "sites": [["Y", "24c", 0.125, 0, 0.25], ["Al", "16a", 0, 0, 0], ["Al", "24d", 0.375, 0, 0.25], ["O", "96h", 0.0301, 0.05, 0.6494]], "relaxed_in": "revPBE", "starting_structure": "a measured one from the Crystallography Open Database"}, "notes_on_the_results": {"notes": ["Electronic permittivity ε∞, with the ions held: 3.62. Well below the gap and above the vibrations, the mean gives a refractive index of 1.903.", "Born charges in e, as means over directions: Y +3.69, Al1 +3.05 (principal values +2.87, +2.87 and +3.41), Al2 +2.68 (principal values +2.50, +2.50 and +3.06), O −2.10 (principal values −2.29, −2.09 and −1.92).", "Static permittivity, with the ions free and the cell held: 13.1. Of the 9.51 that the ions add to the mean, 2.61 comes from the vibration at 141 cm⁻¹ (kinetic energy 56% Y, 24% O and 20% Al), 1.20 from that at 422 cm⁻¹ (74% Al and 24% O) and 1.09 from that at 403 cm⁻¹ (61% O and 38% Al). The lowest vibration that adds 0.1 or more is at 107 cm⁻¹ (84% Y), and adds 0.24. The polar vibrations' mean frequency, weighted by what each adds and taken over inverse squares, is 211 cm⁻¹.", "Optical vibrations at Γ, without the longitudinal shift, run from 107 to 818 cm⁻¹, and number 237. The lowest one's kinetic energy is 84% Y, and the highest one's 58% O and 42% Al. With the field that a long polar wave brings, the polar vibrations reach 806 cm⁻¹ at most, so the highest frequency is still the 818 of one that isn't polar."]}, "run_times": {"this_calculation": ["Our DFT code, revPBE DFPT Γ-point phonons, permittivity and Born charges with their ground state (80 atoms, 3×3×3 k-mesh, further k-points of its own for the field's response): 3.4 min on 16 vCPUs (Intel Xeon)."]}}